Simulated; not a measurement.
{"formula": "Ti3SiC2", "space_group": "P6_3/mmc", "property": "the elastic constants, and the bulk, shear and Young's moduli", "method": {"name": "small strains, starting from the crystal as relaxed in LDA", "program": "our DFT code", "run_in": "LDA", "as_run": ["Our DFT code strained the relaxed crystal, in LDA."], "in_general": "The cell is strained slightly along each independent direction, its atoms are relaxed, and the elastic constants are read from the stresses, in the ground state's own method and magnetic order. The moduli are Hill's means for a dense polycrystal at 0 K. They say how a perfect crystal gives at first, and nothing of when it yields or breaks. Our DFT code, VASP or ABINIT gives the forces and stresses, and our own scripts fit the constants to them. Outside our DFT code they also relax the atoms, and they correct VASP's stress for its cutoff."}, "notes": ["Our DFT code strained the relaxed crystal, in LDA."], "values": {"bulk_modulus_in_GPa": 207, "shear_modulus_in_GPa": 155, "Young's_modulus_in_GPa": 373}, "structure": {"cell": {"a": 3.021, "c": 17.434}, "sites": [["Ti", "2a", 0, 0, 0], ["Ti", "4f", "1/3", "2/3", 0.1349], ["Si", "2b", 0, 0, 0.25], ["C", "4f", "1/3", "2/3", 0.5722]], "relaxed_in": "LDA", "starting_structure": "a measured one from the Crystallography Open Database"}, "notes_on_the_results": {"notes": ["Elastic constants in GPa (atoms relaxed under strains of about 2%, x along a and y in the plane of a and b): C₁₁ = 404, C₁₂ = 101, C₁₃ = 118, C₃₃ = 386, C₄₄ = 171.", "A polycrystal, by Hill's mean: bulk modulus 207 GPa, shear modulus 155 GPa, Young's modulus 373 GPa, Poisson's ratio 0.20."]}, "run_times": {"this_calculation": ["Our DFT code, LDA relaxation in a fixed cell for the elastic constants, 4 runs (12 atoms, 1,936 k-points): from 10 s (4 steps) to 57 s (5 steps) on 16 vCPUs (AMD EPYC), summing to 2.1 min."]}}